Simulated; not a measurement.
{"formula": "Tl", "space_group": "P6_3/mmc", "property": "relaxed structure and ground state", "method": {"name": "revPBE", "program": "dft", "in_general": "The crystal is relaxed with density functional theory in a plane-wave PAW code, using revPBE, a GGA functional, with spin. DFT starts from a learned potential's guess (PET-MAD or PET-OMat) where that lies near the starting structure, and from the starting structure too where the guess goes far. A few collinear magnetic orders are tried wherever a moment survives, and the relaxation keeps the starting symmetry unless such an order lowers it. All this is at 0 K, for perfectly ordered crystals, without zero-point energy, spin–orbit coupling, a Hubbard U or long-range dispersion forces."}, "values": {"volume_Å3_per_atom": 32.99, "density_g_per_cm3": 10.29, "formation_energy_eV_per_atom": 0.0, "band_gap_eV": 0.0, "magnetic_order": "none"}, "structure": {"cell": {"a": 3.655, "c": 5.704}, "sites": [["Tl", "2c", "1/3", "2/3", 0.25]], "relaxed_in": "revPBE", "starting_structure": "a measured one from the Crystallography Open Database", "before_relaxation": {"space_group": "P6_3/mmc", "cell": {"a": 3.456, "c": 5.525}, "sites": [["Tl", "2c", "1/3", "2/3", 0.25]]}}, "measured": ["Measured at 297 K: a = 3.456 Å and c = 5.525 Å (Wyckoff, Crystal Structures, volume 1, 1963; COD 9008519). The relaxed volume is 15.5% larger."], "notes_on_the_results": {"notes": ["Relaxed Tl: space group P6_3/mmc, 2 atoms in the primitive cell, 32.99 Å³ per atom, 10.29 g/cm³", "Neighbours: Tl has 12 Tl (6 at 3.55 and 6 at 3.65 Å) [anticuboctahedron].", "Formation energy: 0.000 eV per atom, from hcp Tl (space group P6_3/mmc).", "Magnetism: no moments survive from a start with parallel spins.", "Band gap (revPBE): none, so it is a metal. The density of states at the Fermi level, averaged over about 0.1 eV, is 0.46 per eV per atom."]}, "run_times": {"this_calculation": ["revPBE single point (2 atoms, 196 k-points, spin-polarised): 1 s on 4 vCPUs (AMD EPYC).", "revPBE relaxation, 2 runs (2 atoms): 7 s (1,764 k-points, 9 steps) and 11 s (3,888 k-points, 5 steps) on 4 vCPUs (AMD EPYC).", "revPBE single point with band energies (2 atoms, 847 k-points, bands at 259 k-points): 3 s on 4 vCPUs (AMD EPYC).", "Together these used 88 vCPU-seconds."]}}